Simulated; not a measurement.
{"formula": "AgPbSbS3", "space_group": "P2_1/c", "property": "electric field gradients and quadrupole couplings", "method": {"name": "r²SCAN", "program": "dft", "known_error": "In our tests on 74 crystals, 83 quadrupole couplings of various elements lay typically 10% from the measured ones, and within 25% four times in five, though small ones can be far off."}, "notes": ["The gradients are for atoms at rest. Vzz is the tensor's principal value of largest size. A coupling is the size of eQVzz/h, for the isotope's tabulated quadrupole moment Q (Stone, IAEA, INDC(NDS)-0833, 2021). A site's number counts its element's sites in the structure's order.", "Spin–orbit coupling is left out, which can move the gradients at and beside Pb and Sb. In our tests it moved some heavy elements' by next to nothing, and Bi's in Bi₂Se₃ by over half.", "We haven't compared a gradient at Pb with measurement, so the known error doesn't cover it.", "The remaining notes are on the crystal's structure and ground state.", "r²SCAN puts Cu's and Ag's filled d levels too high, so such a compound's gap is typically 0.6 to 1.1 eV too narrow, and can close.", "With spin–orbit coupling a gap in r²SCAN is usually too narrow, so it needn't be nearer the real one than the gap without."], "caution": "Some of these results are doubtful; see the notes after them.", "values": {"sites": {"Ag": {"Vzz_1e21_V_per_m2": -9.74, "asymmetry": 0.66}, "Pb": {"Vzz_1e21_V_per_m2": -10.1, "asymmetry": 0.84}, "Sb": {"Vzz_1e21_V_per_m2": -25.7, "asymmetry": 0.31, "Vzz_axis": "at 52° to its shortest bond (to S)", "isotope": "121Sb", "quadrupole_coupling_size_MHz": 337, "highest_NQR_line_MHz": 99.3}, "S1": {"Vzz_1e21_V_per_m2": 11.2, "asymmetry": 0.22, "isotope": "33S", "quadrupole_coupling_size_MHz": 18.8, "highest_NQR_line_MHz": 9.46}, "S2": {"Vzz_1e21_V_per_m2": 8.29, "asymmetry": 0.29, "isotope": "33S", "quadrupole_coupling_size_MHz": 13.9, "highest_NQR_line_MHz": 7.06}, "S3": {"Vzz_1e21_V_per_m2": 10.3, "asymmetry": 0.58, "isotope": "33S", "quadrupole_coupling_size_MHz": 17.3, "highest_NQR_line_MHz": 9.1}}}, "structure": {"cell": {"a": 6.054, "b": 12.872, "c": 7.619, "beta": 91.17}, "sites": [["Ag", "4e", 0.2177, 0.2375, 0.3808], ["Pb", "4e", 0.2614, 0.5845, 0.353], ["Sb", "4e", 0.2655, 0.5899, 0.8622], ["S", "4e", 0.1304, 0.1272, 0.6427], ["S", "4e", 0.266, 0.057, 0.1496], ["S", "4e", 0.3543, 0.7203, 0.6381]], "relaxed_in": "r²SCAN", "starting_structure": "a measured one from the Crystallography Open Database"}, "ground_state": {"method": "r²SCAN", "program": "dft", "energy_above_hull_meV_per_atom": 6, "magnetic_order": "none"}, "notes_on_the_results": {"notes": ["By Löwdin's projections, Sb's p orbital along the axis of Vzz holds 1.02 electrons, and the two across it 0.75 each on average. These counts move charge from anions to cations, so they compare only between sites with like neighbours, and to about 0.03 electron. In our tests such counts followed large changes of a gradient, but not always those of about 10%.", "Where the asymmetry is near 1, Vzz's sign and axis say little.", "The remaining notes are on the crystal's structure and ground state.", "Learned potentials relaxed some other structures of this formula and put them higher, and DFT didn't calculate them, so one may still be lower.", "The ground state's band edges weren't searched for again with spin–orbit coupling, so its gap with that may be too wide."]}, "run_times": {"this_property": ["r²SCAN single point with electric field gradients (24 atoms, 72 k-points): 18 s on 16 vCPUs (AMD EPYC).", "r²SCAN single point (24 atoms, 72 k-points): 28 s on 16 vCPUs (AMD EPYC).", "Together these used 12 vCPU-minutes."]}}